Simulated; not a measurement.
{"formula": "TlTaS3", "space_group": "Pnma", "property": "an insulator's quasiparticle gap, as photoemission measures it", "method": {"name": "a repeat of G₀W₀, starting from the crystal as relaxed in r²SCAN", "program": "VASP 6.6.1", "settings": {"start": "r²SCAN"}, "as_run": ["G₀W₀ was repeated only on a coarser k-mesh and with the smaller bases, with no estimate of the repeat's own error. The corrections for finer meshes and for the largest basis are our DFT code's in both results, and are unchecked."], "by_quantity": ["band gap, least direct gap: G₀W₀ from r²SCAN"], "the_first_calculation_in_general": "One step of many-body perturbation theory corrects a starting functional's band edges for screened exchange and correlation. Excitons, phonons and spin–orbit coupling, which usually lower absorption edges, are left out. Started from r²SCAN it averaged 0.1 eV above 24 simple solids' measured gaps, and started from HSE06 0.3, scattering by 0.2. From r²SCAN, shallow filled d levels left gaps too narrow, by 1.4 eV in CuCl and 0.5 in ZnO, probably partly because our basis is incomplete. Our DFT code calculates the quasiparticle levels. Our own scripts extrapolate them in plane waves and k-points, interpolate the corrections onto the crystal's denser bands, and for heavy atoms may estimate spin–orbit coupling from its effect in r²SCAN."}, "caution": "Some of these results are doubtful; see the notes after them.", "structure": {"cell": {"a": 9.34, "b": 3.519, "c": 14.456}, "sites": [["Tl", "4c", 0.0253, 0.25, 0.1726], ["Ta", "4c", 0.3389, 0.25, 0.9305], ["S", "4c", 0.2461, 0.25, 0.7875], ["S", "4c", 0.3082, 0.25, 0.5], ["S", "4c", 0.479, 0.25, 0.0982]], "relaxed_in": "r²SCAN", "starting_structure": "a measured one from the Crystallography Open Database"}, "values": {"band_gap_by_G₀W₀_from_r²SCAN_in_eV": 1.41, "least_direct_gap_by_G₀W₀_from_r²SCAN_in_eV": 1.43, "excess_of_the_least_direct_gap_over_the_band_gap_by_G₀W₀_from_r²SCAN_in_eV": 0.02}, "notes_on_the_results": {"notes": ["VASP repeated G₀W₀ from r²SCAN on the ground state's structure, with its own PAW files, on 3 k-points. A band edge lies off that mesh, so the two codes are taken to differ there as they do on it. VASP also repeated the runs that extrapolate the basis, up to a cutoff of 165 eV in the screening, on a coarse mesh. The corrections for finer meshes and higher cutoffs are our DFT code's.", "Band gap by G₀W₀: 1.41 eV with VASP's runs in place of those of our DFT code, against 1.31 from our DFT code alone. The least direct gap is 1.43 eV, against 1.33.", "G₀W₀ was repeated only on a coarser k-mesh and with the smaller bases, with no estimate of the repeat's own error. The corrections for finer meshes and for the largest basis are our DFT code's in both results, and are unchecked."]}, "run_times": {"this_calculation": ["VASP, G₀W₀@r²SCAN quasiparticle energies with their ground state, 2 runs (20 atoms, 3 k-points): 14 min (1,264 bands, 105 eV screening cutoff) and 19 min (1,184 bands, 100 eV screening cutoff) on 16 vCPUs.", "VASP, G₀W₀@r²SCAN quasiparticle energies with their ground state (20 atoms, 3 k-points, 2,400 bands, 165 eV screening cutoff): 52 min on 60 vCPUs (Intel Xeon).", "Together these used 61 vCPU-hours."]}}